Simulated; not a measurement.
{"formula": "TiV2Cr2", "space_group": "Cmcm", "property": "magnetocrystalline anisotropy and orbital moments", "method": {"name": "r²SCAN with spin–orbit coupling, in the projected form, by second variation, summed by tetrahedra", "program": "dft", "known_error": "On 20 ferromagnetic metals in our tests, given their measured structures and orders, it had the measured easy direction for 16 and the anisotropy constant within a factor of two for 10, but another order can reverse its sign. r²SCAN has no unique form for spins that can tilt. On 60 random magnets with small cells, in the DFT code but with smearing, older PAW data and coarser k-meshes, the spin–orbit part in its multicollinear form, which we trust less, differed from the projected form's by a median of 21%, and had the other sign for 6. In the projected form, second variation came within 10% of self-consistent runs for 56 of the 58 of those that had both."}, "notes": ["In the calculated order, spins are opposed in all of the Cr1–V1 pairs at 2.51 Å and in all of the Cr2–V2 pairs at 2.55 Å. An element's sites are numbered as they come in the structure. The real crystal's pattern can be another.", "The anisotropy is for 0 K, and includes the dipolar energy. We haven't tested the orbital moments against measurements.", "The remaining notes are on the crystal's structure and ground state.", "r²SCAN puts the magnetic metals Cr, Fe and Co too low in energy beside many of their compounds, so one that has been made can seem unstable, most of all where that element is among its competing phases.", "r²SCAN can give a metal moments that are too large, or that the real one lacks, and can choose the wrong order."], "structure": {"cell": {"a": 3.02, "b": 21.211, "c": 4.299}, "sites": [["Ti", "4c", 0, 0.1491, 0.25], ["V", "4c", 0, 0.7577, 0.25], ["V", "4c", 0, 0.9493, 0.25], ["Cr", "4c", 0, 0.352, 0.25], ["Cr", "4c", 0, 0.5463, 0.25]], "relaxed_in": "r²SCAN", "starting_structure": "a calculated one from the Alexandria database"}, "values": {"anisotropy_constant_MJ_per_m3": 0.04, "anisotropy_energy_meV_per_magnetic_atom": 0.0043, "easy_axis": "c", "hard_axis": "b", "direction_is_clear_of_the_k_point_error": true, "orbital_moments_μB": {"spins along c": {"Ti": 0.005, "V1": -0.019, "V2": -0.019, "Cr1": -0.007, "Cr2": -0.012}, "spins along a": {"Ti": 0.003, "V1": -0.017, "V2": -0.017, "Cr1": -0.007, "Cr2": -0.011}}}, "ground_state": {"method": "r²SCAN", "program": "dft", "energy_above_hull_meV_per_atom": 65, "magnetic_order": "antiferromagnetic"}, "notes_on_the_results": {"notes": ["Spin–orbit coupling is added to the collinear state by second variation. In r²SCAN the spin moments within atomic spheres are Ti ±0.08, V1 ±1.16, V2 ±1.34, Cr1 ±1.65, Cr2 ±2.11 μB. The magnetic atoms are taken to be those of V1, V2, Cr1 and Cr2.", "The easiest direction is c. Spins along a cost 0.0043 meV per magnetic atom more, and along b, the hardest, 0.0179. The barrier between the first two is K = 0.040 MJ/m³, to within about 0.002 from the k-points and how they are summed.", "In meV per magnetic atom, the energy along a less that along c is made of +0.0054 from spin–orbit coupling in second variation with smearing, −0.0004 from removing the smearing and −0.0007 from the dipolar fields between the atoms (without a sample's shape). Half the change in each element's spin–orbit energy is Ti +0.0002, V −0.0006, Cr +0.0057. That splits what two elements cause together equally between them, and would add up to the first part if second order were exact.", "Orbital moments are means over a site's atoms, projected on orthogonalised (Löwdin) atomic orbitals, in second variation, and positive where parallel to the atom's spin.", "The dipolar part is summed over the spin density of the run without spin–orbit coupling. It leaves out each atom's field on itself, taking an atom to be all the points that lie nearest to it. With touching spheres as the atoms, it would be −0.0005 meV per magnetic atom, in place of −0.0007.", "In its projected form, r²SCAN sees the spin density only along the direction that is being tested, so a tilt of the spins away from that direction has no exchange field.", "The finest k-mesh has 1,232 points. The directions' energies are summed on it by tetrahedra, which have no smearing but converge more slowly with the k-mesh. The density, the spin and orbital moments and the elements' shares have a Gaussian smearing of 0.1 eV. The PAW data and the cutoff, of 528 eV, are the defaults of the DFT code."]}, "run_times": {"this_property": ["r²SCAN single point (20 atoms, 154 k-points, spin-polarised): 1.8 min on 8 vCPUs (Intel Xeon).", "NumPy and SciPy, dipolar sum over the spin density: 18 s on 8 vCPUs (Intel Xeon).", "r²SCAN single point with force-theorem magnetic anisotropy, continued from the converged state, 2 runs (20 atoms, 154 k-points, spin-polarised): 4.7 min and 17 min (1,232-point k-mesh for the non-self-consistent bands) on 8 vCPUs (Intel Xeon).", "Together these used 3.2 vCPU-hours."]}}